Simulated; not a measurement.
{"formula": "RaRuCl6", "space_group": "C2/c", "property": "refractive index and optical absorption", "method": {"name": "r²SCAN+rVV10 by independent particles, moved to HSE06's gap, without excitons, local fields, phonons or spin–orbit coupling", "program": "dft", "known_error": "We have no test on magnets, and in our tests on 54 other crystals with direct gaps over 1.2 eV, it missed the refractive index measured below the gap by 3% on average."}, "notes": ["Spin–orbit coupling, which is left out, may change the gap and this spectrum.", "The onsets share the error of HSE06's gap. In our one test on a magnet of a 4d or 5d metal HSE06's gap was about 2 eV wider than the measured one, and in 44 magnetic insulators of 3d metals it missed by 0.7 eV on average.", "The remaining notes are on the crystal's structure and ground state.", "Nearly all the compounds of Ra from which the hull is built are copies of like elements' compounds, so a missing competing phase is likelier than usual.", "Without a U, the gap in r²SCAN+rVV10 of a compound with moments on an open d shell can be several times too narrow.", "The magnetic orders were compared without spin–orbit coupling, which is strong on Ru, and can change which is lowest.", "r²SCAN+rVV10 can choose the wrong magnetic order, or give one to a crystal that really has none."], "caution": "Some of these results are doubtful; see the notes after them.", "structure": {"cell": {"a": 9.621, "b": 8.656, "c": 10.746, "beta": 92.88}, "sites": [["Ra", "4e", 0, 0.5166, 0.25], ["Ru", "4c", 0.25, 0.25, 0], ["Cl", "8f", 0.0243, 0.1869, 0.9415], ["Cl", "8f", 0.1927, 0.4853, 0.5071], ["Cl", "8f", 0.2015, 0.2162, 0.212]], "relaxed_in": "r²SCAN+rVV10", "starting_structure": "a guess, made by putting other elements into another crystal's structure, with its cell estimated from like compounds, by learned potentials and a fit to DFT's volumes"}, "values": {"refractive_index_at_long_wavelengths": 2.01, "electronic_permittivity": 4.04, "refractive_index_at_589_nm": 2.15, "refractive_index_at_589_nm_by_polarisation": {"at 12° from c": 2.07, "along b": 2.11, "at 15° from a": 2.27}, "birefringence_at_long_wavelengths": 0.139, "birefringence_at_589_nm": 0.199, "abbe_number": null, "onset_of_direct_absorption_at_1_per_μm_eV": 2.01, "onset_above_band_gap_eV": 0.06, "onset_of_direct_absorption_at_10_per_μm_eV": 2.92, "direct_absorption_at_589_nm_per_μm": 2.5, "efficiency_of_an_ideal_solar_cell_0.5_μm_thick_by_direct_absorption_percent": 13.8}, "ground_state": {"method": "r²SCAN+rVV10", "program": "dft", "energy_above_hull_meV_per_atom": 0, "magnetic_order": "antiferromagnetic"}, "notes_on_the_results": {"notes": ["Every transition is moved up by 1.38 eV, which makes the least direct gap 1.95 eV, as in HSE06. That is also its band gap.", "The transition across r²SCAN+rVV10's least direct gap is forbidden or nearly so: its Kane energy 2|p|²/m is under 0.01 eV. No transition at that point up to 3.0 eV higher has a mean Kane energy of 1 eV.", "Some polarisation reaches 1 per μm at 1.98 eV, and each has done so by 2.61 eV. But they don't all reach it at once until 3.03 eV.", "Up to 9 eV, the mean ε₂, smoothed by 0.1 eV, has 5 peaks, of which the lowest in energy and the most prominent are 0.31 at 2.1 eV, 3.1 at 3.7 eV, 4.0 at 5.5 eV and 4.2 at 7.3 eV.", "Light of 589 nm lies above the direct gap, so the index there is the real part of a complex one, which we haven't tested and which can change fast with the wavelength. The mean index rises by 0.1196 from 656 to 486 nm, for an Abbe number of 9.6, which doesn't count, since the crystal absorbs at or near those wavelengths.", "Sunlight (AM1.5G) offers 15.7 mA/cm² above the band gap of 1.95 eV, of which a film 500 nm thick on a mirror, with no reflection at its front, absorbs 9.1. With only the radiative loss of a perfect absorber with that gap, a film's efficiency would be 13.8%. That is as uncertain as the absorption near the edge.", "The shift exceeds the gap that it corrects, so the strength of the absorption near the edge is uncertain. Where that absorption is strong, the index is uncertain too, even at long wavelengths. In a magnet one shift for all transitions is crude, and those within an ion's own shell, which colour many such crystals, are missing."]}, "run_times": {"this_property": ["HSE06 single point with band energies (32 atoms, 4 k-points, bands at 3 k-points, spin-polarised): 77 s on 32 vCPUs (Intel Xeon).", "r²SCAN+rVV10 single point with independent-particle optics, 2 runs (32 atoms, 48 k-points, spin-polarised): 74 s (1 k-point for the optics, 89 empty bands) and 64 min (198 empty bands, k·p interpolation between the k-points) on 16 vCPUs.", "Together these used 18 vCPU-hours."]}}